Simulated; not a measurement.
{"series": "Responses to fields and strains: AlN with n Zn on cation sites and n Zr on cation sites, in a cell of 48 formula units, as a film at -1% strain", "what_changes": "the number n", "about": "These values are gathered from the members' own records, and the series may have further members that aren't given here. A pair of members is compared in the methods that have both. The methods disagree on it if two put it in opposite orders, each by more than any stated margin, and it's otherwise too close to tell if one is within that margin. Signs are counted likewise. A percentage is null where the mean size is within the margin. Agreement between methods doesn't show that they're right.", "quantities": [{"quantity": "the wurtzite phase's static permittivity along c", "methods_and_checks": ["DFT, for one domain at 0 K, from structures that the learned potential PET-MAD proposed. Each functional has its own relaxations. Against measurements, the static permittivity of stress-free cells in r²SCAN+rVV10 had errors of −35 to +15% (9 values) in AlN and its alloys."], "members": [{"member": "n = 0 (Al48N48)", "r²SCAN+rVV10": 8.97, "r²SCAN": 9.0, "PBEsol": 9.59, "LDA": 9.34}, {"member": "n = 4 (Al40Zn4Zr4N48)", "r²SCAN+rVV10": 11.4, "r²SCAN": 11.48, "PBEsol": 12.25, "LDA": 11.91}, {"member": "n = 8 (Al32Zn8Zr8N48)", "r²SCAN+rVV10": 13.32, "r²SCAN": 13.43, "PBEsol": 14.37, "LDA": 13.99}], "agreement": {"margin": 0.05, "all methods": {"on_each_member's_sign": {"agree": 3, "disagree": 0}, "on_each_pair's_order": {"agree": 3, "disagree": 0}}, "r²SCAN against r²SCAN+rVV10": {"on_each_member's_sign": {"agree": 3, "disagree": 0}, "on_each_pair's_order": {"agree": 3, "disagree": 0}, "mean_difference": 0.0733, "mean_absolute_difference_as_percent_of_the_mean_size": 0.7, "mean_absolute_difference_in_changes_between_members_as_percent_of_their_mean_size": 1.8}, "PBEsol against r²SCAN+rVV10": {"on_each_member's_sign": {"agree": 3, "disagree": 0}, "on_each_pair's_order": {"agree": 3, "disagree": 0}, "mean_difference": 0.84, "mean_absolute_difference_as_percent_of_the_mean_size": 7.5, "mean_absolute_difference_in_changes_between_members_as_percent_of_their_mean_size": 9.9}, "LDA against r²SCAN+rVV10": {"on_each_member's_sign": {"agree": 3, "disagree": 0}, "on_each_pair's_order": {"agree": 3, "disagree": 0}, "mean_difference": 0.517, "mean_absolute_difference_as_percent_of_the_mean_size": 4.6, "mean_absolute_difference_in_changes_between_members_as_percent_of_their_mean_size": 6.9}}}, {"quantity": "the wurtzite phase's e33, in C/m²", "methods_and_checks": ["DFT, for one domain at 0 K, from structures that the learned potential PET-MAD proposed. Each functional has its own relaxations. Against measurements, the constants e of stress-free cells in r²SCAN+rVV10 had errors of −13 to +24% (14 values) in AlN and its alloys."], "members": [{"member": "n = 0 (Al48N48)", "r²SCAN+rVV10": 1.34, "r²SCAN": 1.29, "PBEsol": 1.4, "LDA": 1.46}, {"member": "n = 4 (Al40Zn4Zr4N48)", "r²SCAN+rVV10": 1.56, "r²SCAN": 1.51, "PBEsol": 1.66, "LDA": 1.73}, {"member": "n = 8 (Al32Zn8Zr8N48)", "r²SCAN+rVV10": 1.82, "r²SCAN": 1.75, "PBEsol": 1.93, "LDA": 2.02}], "agreement": {"margin": 0.015, "all methods": {"on_each_member's_sign": {"agree": 3, "disagree": 0}, "on_each_pair's_order": {"agree": 3, "disagree": 0}}, "r²SCAN against r²SCAN+rVV10": {"on_each_member's_sign": {"agree": 3, "disagree": 0}, "on_each_pair's_order": {"agree": 3, "disagree": 0}, "mean_difference": -0.0567, "mean_absolute_difference_as_percent_of_the_mean_size": 3.6, "mean_absolute_difference_in_changes_between_members_as_percent_of_their_mean_size": 4.2}, "PBEsol against r²SCAN+rVV10": {"on_each_member's_sign": {"agree": 3, "disagree": 0}, "on_each_pair's_order": {"agree": 3, "disagree": 0}, "mean_difference": 0.09, "mean_absolute_difference_as_percent_of_the_mean_size": 5.7, "mean_absolute_difference_in_changes_between_members_as_percent_of_their_mean_size": 10.4}, "LDA against r²SCAN+rVV10": {"on_each_member's_sign": {"agree": 3, "disagree": 0}, "on_each_pair's_order": {"agree": 3, "disagree": 0}, "mean_difference": 0.163, "mean_absolute_difference_as_percent_of_the_mean_size": 10.4, "mean_absolute_difference_in_changes_between_members_as_percent_of_their_mean_size": 16.7}}}, {"quantity": "the wurtzite phase's d33 with its plane clamped, in pm/V", "methods_and_checks": ["DFT, for one domain at 0 K, from structures that the learned potential PET-MAD proposed. Each functional has its own relaxations. Against measurements, the constants d of stress-free cells in r²SCAN+rVV10 had errors of −22 to +28% (9 values) in AlN and its alloys."], "members": [{"member": "n = 0 (Al48N48)", "r²SCAN+rVV10": 3.23, "r²SCAN": 3.13, "PBEsol": 3.67, "LDA": 3.65}, {"member": "n = 4 (Al40Zn4Zr4N48)", "r²SCAN+rVV10": 4.48, "r²SCAN": 4.33, "PBEsol": 5.15, "LDA": 5.14}, {"member": "n = 8 (Al32Zn8Zr8N48)", "r²SCAN+rVV10": 6.27, "r²SCAN": 6.06, "PBEsol": 7.26, "LDA": 7.21}], "agreement": {"margin": 0.05, "all methods": {"on_each_member's_sign": {"agree": 3, "disagree": 0}, "on_each_pair's_order": {"agree": 3, "disagree": 0}}, "r²SCAN against r²SCAN+rVV10": {"on_each_member's_sign": {"agree": 3, "disagree": 0}, "on_each_pair's_order": {"agree": 3, "disagree": 0}, "mean_difference": -0.153, "mean_absolute_difference_as_percent_of_the_mean_size": 3.3, "mean_absolute_difference_in_changes_between_members_as_percent_of_their_mean_size": 3.6}, "PBEsol against r²SCAN+rVV10": {"on_each_member's_sign": {"agree": 3, "disagree": 0}, "on_each_pair's_order": {"agree": 3, "disagree": 0}, "mean_difference": 0.7, "mean_absolute_difference_as_percent_of_the_mean_size": 15.0, "mean_absolute_difference_in_changes_between_members_as_percent_of_their_mean_size": 18.1}, "LDA against r²SCAN+rVV10": {"on_each_member's_sign": {"agree": 3, "disagree": 0}, "on_each_pair's_order": {"agree": 3, "disagree": 0}, "mean_difference": 0.673, "mean_absolute_difference_as_percent_of_the_mean_size": 14.4, "mean_absolute_difference_in_changes_between_members_as_percent_of_their_mean_size": 17.1}}}, {"quantity": "the wurtzite phase's thickness coupling kt², in %", "methods_and_checks": ["DFT, for one domain at 0 K, from structures that the learned potential PET-MAD proposed. Each functional has its own relaxations. Against measurements, the coupling of stress-free cells in r²SCAN+rVV10 had errors of −4 to +94% (7 values) in AlN and its alloys."], "members": [{"member": "n = 0 (Al48N48)", "r²SCAN+rVV10": 5.2, "r²SCAN": 4.8, "PBEsol": 5.7, "LDA": 6.1}, {"member": "n = 4 (Al40Zn4Zr4N48)", "r²SCAN+rVV10": 6.5, "r²SCAN": 6.0, "PBEsol": 7.3, "LDA": 7.8}, {"member": "n = 8 (Al32Zn8Zr8N48)", "r²SCAN+rVV10": 8.8, "r²SCAN": 8.2, "PBEsol": 9.9, "LDA": 10.5}], "agreement": {"margin": 0.15, "all methods": {"on_each_member's_sign": {"agree": 3, "disagree": 0}, "on_each_pair's_order": {"agree": 3, "disagree": 0}}, "r²SCAN against r²SCAN+rVV10": {"on_each_member's_sign": {"agree": 3, "disagree": 0}, "on_each_pair's_order": {"agree": 3, "disagree": 0}, "mean_difference": -0.5, "mean_absolute_difference_as_percent_of_the_mean_size": 7.3, "mean_absolute_difference_in_changes_between_members_as_percent_of_their_mean_size": 5.6}, "PBEsol against r²SCAN+rVV10": {"on_each_member's_sign": {"agree": 3, "disagree": 0}, "on_each_pair's_order": {"agree": 3, "disagree": 0}, "mean_difference": 0.8, "mean_absolute_difference_as_percent_of_the_mean_size": 11.7, "mean_absolute_difference_in_changes_between_members_as_percent_of_their_mean_size": 16.7}, "LDA against r²SCAN+rVV10": {"on_each_member's_sign": {"agree": 3, "disagree": 0}, "on_each_pair's_order": {"agree": 3, "disagree": 0}, "mean_difference": 1.3, "mean_absolute_difference_as_percent_of_the_mean_size": 19.0, "mean_absolute_difference_in_changes_between_members_as_percent_of_their_mean_size": 22.2}}}, {"quantity": "the wurtzite phase's C33, in GPa", "methods_and_checks": ["DFT, for one domain at 0 K, from structures that the learned potential PET-MAD proposed. Each functional has its own relaxations. Against measurements, the stiffness of stress-free cells in r²SCAN+rVV10 had errors of −16 to +14% (19 values) in AlN and its alloys."], "members": [{"member": "n = 0 (Al48N48)", "r²SCAN+rVV10": 414.0, "r²SCAN": 413.0, "PBEsol": 383.0, "LDA": 401.0}, {"member": "n = 4 (Al40Zn4Zr4N48)", "r²SCAN+rVV10": 349.0, "r²SCAN": 348.0, "PBEsol": 322.0, "LDA": 337.0}, {"member": "n = 8 (Al32Zn8Zr8N48)", "r²SCAN+rVV10": 290.0, "r²SCAN": 289.0, "PBEsol": 266.0, "LDA": 280.0}], "agreement": {"margin": 1.5, "all methods": {"on_each_member's_sign": {"agree": 3, "disagree": 0}, "on_each_pair's_order": {"agree": 3, "disagree": 0}}, "r²SCAN against r²SCAN+rVV10": {"on_each_member's_sign": {"agree": 3, "disagree": 0}, "on_each_pair's_order": {"agree": 3, "disagree": 0}, "mean_difference": -1.0, "mean_absolute_difference_as_percent_of_the_mean_size": 0.3, "mean_absolute_difference_in_changes_between_members_as_percent_of_their_mean_size": 0.0}, "PBEsol against r²SCAN+rVV10": {"on_each_member's_sign": {"agree": 3, "disagree": 0}, "on_each_pair's_order": {"agree": 3, "disagree": 0}, "mean_difference": -27.3, "mean_absolute_difference_as_percent_of_the_mean_size": 7.8, "mean_absolute_difference_in_changes_between_members_as_percent_of_their_mean_size": 5.6}, "LDA against r²SCAN+rVV10": {"on_each_member's_sign": {"agree": 3, "disagree": 0}, "on_each_pair's_order": {"agree": 3, "disagree": 0}, "mean_difference": -11.7, "mean_absolute_difference_as_percent_of_the_mean_size": 3.3, "mean_absolute_difference_in_changes_between_members_as_percent_of_their_mean_size": 2.4}}}]}